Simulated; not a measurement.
{"formula": "PbZr3O4F6", "space_group": "Fm-3m", "property": "phonon spectrum", "method": {"name": "harmonic phonons by finite displacements in r²SCAN", "program": "The DFT code for the forces and phonopy 4.13 for the interpolation, with our own scripts for the force constants and sums", "known_error": "In our tests of r²SCAN on insulators without moments, the highest optical frequency at Γ, without any longitudinal shift, was typically 1.3% from the measured one (91 crystals) and the entropy at 298 K 1.2% (62), with nine in ten within about 6 and 4%, but one soft polar mode was 30% too low."}, "notes": ["The force constants are from frozen waves at 3 distinct wavevectors, on a superlattice that is at least 15 Å across.", "The LO–TO splitting is from Born charges and ε∞ found by perturbation theory with r²SCAN.", "The sums over the modes are given whether or not the crystal survives to each temperature, and leave out anharmonicity and thermal expansion.", "An instability between the calculated wavevectors could be missed, as could a weak one to a uniform strain.", "The Debye temperature is that of a Debye spectrum with the same mean frequency, and can lie far from the usual one, which rests on the sound waves.", "The dispersion's lines are in the reciprocal axes of the conventional cell, and run from Γ up to the wave that doubles the primitive cell. A point with * is interpolated, which is least sure for the lowest branches, and can make a real mode imaginary. At ζ = 0 the longitudinal modes have their shift for that direction.", "The vibrations are calculated without spin–orbit coupling, which can shift them with such heavy atoms.", "The remaining notes are on the crystal's structure and ground state.", "The gap in r²SCAN is typically 20 to 30% too narrow, by our tests.", "With spin–orbit coupling a gap in r²SCAN is usually too narrow, so it needn't be nearer the real one than the gap without."], "structure": {"cell": {"a": 10.947}, "sites": [["Pb", "8c", 0.25, 0.25, 0.25], ["Zr", "24e", 0.2769, 0, 0], ["O", "32f", 0.3841, 0.3841, 0.3841], ["F", "48h", 0, 0.164, 0.164]], "relaxed_in": "r²SCAN", "starting_structure": "a calculated one from the Materials Project"}, "values": {"has_imaginary_modes": false, "highest_frequency_cm-1": 675, "optical_frequencies_at_gamma_cm-1": [56, 56, 56, 67, 67, 67, 123, 123, 123, 149, 149, 149, 173, 173, 180, 180, 197, 197, 197, 203, 203, 203, 219, 219, 219, 219, 219, 219, 224, 224, 224, 224, 224, 300, 300, 300, 303, 309, 316, 332, 332, 332, 348, 348, 348, 353, 353, 353, 370, 374, 374, 374, 377, 377, 377, 395, 395, 395, 401, 401, 421, 421, 421, 421, 421, 429, 464, 464, 464, 535, 535, 535, 557, 564, 564, 564, 613, 613, 613, 664, 664], "frequencies_at_zone_boundary_cm-1": {"L": [48, 48, 55, 55, 69, 74, 102, 102, 110, 110, 137, 148, 162, 162, 165, 185, 185, 187, 187, 188, 195, 195, 198, 198, 200, 205, 205, 207, 212, 212, 225, 229, 246, 246, 254, 254, 256, 284, 284, 298, 308, 312, 329, 329, 329, 329, 340, 347, 353, 353, 354, 360, 363, 370, 370, 377, 377, 393, 393, 396, 399, 399, 404, 404, 407, 427, 427, 454, 454, 459, 511, 517, 532, 532, 541, 564, 564, 564, 580, 625, 625, 645, 667, 667], "X": [56, 56, 58, 58, 61, 73, 105, 114, 114, 143, 143, 149, 158, 158, 173, 177, 179, 186, 186, 188, 188, 193, 193, 194, 194, 208, 208, 209, 222, 243, 245, 245, 246, 248, 251, 251, 253, 266, 283, 290, 290, 311, 331, 331, 333, 338, 340, 340, 343, 343, 344, 350, 356, 356, 362, 375, 386, 386, 390, 400, 401, 406, 406, 417, 417, 418, 427, 451, 451, 486, 486, 529, 530, 530, 540, 564, 564, 564, 578, 626, 626, 656, 664, 675]}, "dispersion_cm-1": {"(ζ, 0, 0)": {"ζ = 0": [0, 0, 0, 56, 56, 56, 67, 67, 83, 123, 123, 123, 149, 149, 149, 173, 173, 180, 180, 197, 197, 197, 203, 203, 219, 219, 219, 219, 219, 219, 224, 224, 224, 224, 224, 242, 300, 300, 300, 303, 309, 316, 332, 332, 335, 348, 348, 348, 353, 353, 353, 370, 374, 374, 377, 377, 377, 395, 395, 395, 401, 401, 421, 421, 421, 421, 421, 429, 464, 464, 464, 535, 535, 535, 557, 564, 564, 564, 572, 613, 613, 644, 664, 664], "ζ = 1/2*": [43, 43, 56, 56, 59, 67, 84, 84, 114, 119, 137, 137, 149, 154, 154, 173, 188, 190, 190, 190, 196, 197, 197, 202, 203, 208, 208, 211, 215, 215, 217, 227, 237, 243, 248, 248, 281, 293, 298, 298, 299, 313, 329, 329, 333, 336, 346, 346, 353, 353, 356, 362, 363, 364, 364, 376, 383, 383, 395, 398, 398, 410, 411, 413, 415, 415, 424, 459, 459, 467, 473, 533, 533, 537, 544, 564, 564, 564, 577, 619, 619, 651, 664, 669], "ζ = 1": [56, 56, 58, 58, 61, 73, 105, 114, 114, 143, 143, 149, 158, 158, 173, 177, 179, 186, 186, 188, 188, 193, 193, 194, 194, 208, 208, 209, 222, 243, 245, 245, 246, 248, 251, 251, 253, 266, 283, 290, 290, 311, 331, 331, 333, 338, 340, 340, 343, 343, 344, 350, 356, 356, 362, 375, 386, 386, 390, 400, 401, 406, 406, 417, 417, 418, 427, 451, 451, 486, 486, 529, 530, 530, 540, 564, 564, 564, 578, 626, 626, 656, 664, 675]}, "(ζ, ζ, 0)": {"ζ = 0": [0, 0, 0, 56, 56, 56, 67, 67, 83, 123, 123, 123, 149, 149, 149, 173, 173, 180, 180, 197, 197, 197, 203, 203, 219, 219, 219, 219, 219, 219, 224, 224, 224, 224, 224, 242, 300, 300, 300, 303, 309, 316, 332, 332, 335, 348, 348, 348, 353, 353, 353, 370, 374, 374, 377, 377, 377, 395, 395, 395, 401, 401, 421, 421, 421, 421, 421, 429, 464, 464, 464, 535, 535, 535, 557, 564, 564, 564, 572, 613, 613, 644, 664, 664], "ζ = 1/2*": [47, 53, 55, 59, 62, 71, 97, 103, 124, 130, 130, 145, 148, 156, 158, 179, 179, 189, 190, 191, 192, 197, 199, 202, 202, 206, 207, 214, 216, 217, 220, 227, 232, 241, 257, 261, 271, 278, 293, 294, 300, 311, 329, 330, 330, 334, 341, 344, 348, 354, 354, 356, 363, 366, 369, 370, 384, 390, 394, 397, 398, 404, 405, 413, 415, 419, 424, 441, 455, 477, 496, 527, 533, 536, 538, 564, 564, 564, 580, 625, 629, 642, 667, 668], "ζ = 1": [56, 56, 58, 58, 61, 73, 105, 114, 114, 143, 143, 149, 158, 158, 173, 177, 179, 186, 186, 188, 188, 193, 193, 194, 194, 208, 208, 209, 222, 243, 245, 245, 246, 248, 251, 251, 253, 266, 283, 290, 290, 311, 331, 331, 333, 338, 340, 340, 343, 343, 344, 350, 356, 356, 362, 375, 386, 386, 390, 400, 401, 406, 406, 417, 417, 418, 427, 451, 451, 486, 486, 529, 530, 530, 540, 564, 564, 564, 578, 626, 626, 656, 664, 675]}, "(ζ, ζ, ζ)": {"ζ = 0": [0, 0, 0, 56, 56, 56, 67, 67, 83, 123, 123, 123, 149, 149, 149, 173, 173, 180, 180, 197, 197, 197, 203, 203, 219, 219, 219, 219, 219, 219, 224, 224, 224, 224, 224, 242, 300, 300, 300, 303, 309, 316, 332, 332, 335, 348, 348, 348, 353, 353, 353, 370, 374, 374, 377, 377, 377, 395, 395, 395, 401, 401, 421, 421, 421, 421, 421, 429, 464, 464, 464, 535, 535, 535, 557, 564, 564, 564, 572, 613, 613, 644, 664, 664], "ζ = 1/4*": [36, 36, 55, 55, 61, 67, 78, 78, 111, 124, 124, 129, 149, 154, 154, 181, 181, 189, 189, 193, 193, 198, 200, 200, 206, 207, 207, 214, 216, 216, 222, 222, 225, 237, 250, 250, 282, 295, 295, 304, 304, 314, 329, 329, 335, 339, 339, 352, 353, 354, 354, 364, 368, 368, 371, 382, 382, 385, 390, 390, 402, 402, 411, 411, 416, 424, 424, 455, 460, 460, 477, 534, 534, 534, 547, 564, 564, 564, 577, 619, 619, 644, 666, 666], "ζ = 1/2": [48, 48, 55, 55, 69, 74, 102, 102, 110, 110, 137, 148, 162, 162, 165, 185, 185, 187, 187, 188, 195, 195, 198, 198, 200, 205, 205, 207, 212, 212, 225, 229, 246, 246, 254, 254, 256, 284, 284, 298, 308, 312, 329, 329, 329, 329, 340, 347, 353, 353, 354, 360, 363, 370, 370, 377, 377, 393, 393, 396, 399, 399, 404, 404, 407, 427, 427, 454, 454, 459, 511, 517, 532, 532, 541, 564, 564, 564, 580, 625, 625, 645, 667, 667]}}, "density_of_states": {"bin_width_cm-1": 40, "percent_of_modes": [0, 7, 3, 7, 11, 11, 5, 5, 12, 9, 9, 3, 2, 4, 5, 2, 4]}, "mean_frequency_cm-1": 316, "mean_frequency_by_element_cm-1": {"Pb": 67, "Zr": 241, "O": 461, "F": 298}, "debye_temperature_of_the_mean_frequency_K": 606, "widest_gap_cm-1": 33, "branch_groups": [{"branches": 42, "range_cm-1": [0, 316], "kinetic_energy_percent": {"F": 42, "Zr": 35, "Pb": 14}}, {"branches": 33, "range_cm-1": [329, 557], "kinetic_energy_percent": {"F": 52, "O": 40}}, {"branches": 3, "range_cm-1": [563, 565], "kinetic_energy_percent": {"O": 97}}, {"branches": 1, "range_cm-1": [572, 580], "kinetic_energy_percent": {"O": 48, "F": 44}}, {"branches": 3, "range_cm-1": [613, 656], "kinetic_energy_percent": {"O": 75, "F": 17}}, {"branches": 2, "range_cm-1": [664, 675], "kinetic_energy_percent": {"O": 88}}], "zero_point_energy_meV_per_atom": 58.8, "vibrational_free_energy_meV_per_atom": {"50 K": 58, "100 K": 57, "200 K": 47, "298 K": 29, "600 K": -64, "1000 K": -243}, "vibrational_entropy_J_per_K_mol_atoms": {"50 K": 1.6, "100 K": 5.3, "200 K": 13.9, "298 K": 21.2, "600 K": 36.7, "1000 K": 49.0}, "isochoric_heat_capacity_J_per_K_mol_atoms": {"50 K": 3.0, "100 K": 8.4, "200 K": 16.4, "298 K": 20.1, "600 K": 23.5, "1000 K": 24.4}, "isochoric_specific_heat_at_298_K_J_per_g_K": 0.428, "mean_on_site_force_constant_N_per_m": {"Pb": 77, "Zr": 371, "O": 219, "F": 114}, "rms_displacement_along_one_axis_at_298_K_Å": {"Pb": 0.102, "Zr": 0.056, "O": 0.071, "F": 0.091}, "rms_displacement_along_one_axis_at_0_K_Å": {"Pb": 0.037, "Zr": 0.031, "O": 0.052, "F": 0.06}}, "ground_state": {"method": "r²SCAN", "program": "dft", "energy_above_hull_meV_per_atom": 0, "magnetic_order": "none"}, "notes_on_the_results": {"notes": ["The optical frequencies at Γ are without the shift of the longitudinal modes, which takes none above the highest.", "The zone's boundary is listed only where a wave doubles the cell. The softest mode there has 84% of its kinetic energy on Pb and 10% on Zr, and moves the atoms mostly across the wavevector. Pb moves furthest."]}, "run_times": {"this_property": ["r²SCAN single point (28 atoms, 4×4×4 k-mesh): 17 s on 4 vCPUs (AMD EPYC).", "r²SCAN single point, 26 runs: from 16 s (28 atoms, 4×4×4 k-mesh) to 48 s (56 atoms, 32 k-points) on 16 vCPUs (AMD EPYC), summing to 14 min.", "r²SCAN DFPT permittivity and Born charges with their ground state (28 atoms, 3×3×3 k-mesh, further k-points of its own for the field's response): 11 s on 16 vCPUs (AMD EPYC).", "phonopy, phonon spectrum and thermal properties from given force constants (28 atoms): 5 s on 4 vCPUs (AMD EPYC).", "phonopy, phonon density of states from given force constants (28 atoms): 3 s on 4 vCPUs (AMD EPYC).", "phonopy, phonon dispersion from given force constants (28 atoms): 2 s on 4 vCPUs (AMD EPYC).", "Together these used 3.7 vCPU-hours."]}}